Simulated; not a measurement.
{"formula": "Ba2SnN2", "space_group": "Cmce", "property": "Bader charges", "method": {"name": "r²SCAN, with Bader's analysis of the density", "program": "our DFT code", "known_error": "In our tests on over 100 crystals, our DFT code's and VASP's mean charges of an element differed by 0.01 e in the median, and by about 0.3 e at most, in perchlorates, where our DFT code's match a calculation with all the electrons."}, "notes": ["A Bader charge is not an oxidation state: in a salt it's usually smaller, and in an alloy it also counts how the atoms share the space.", "Our own script averages the atoms' charges, and gives any maximum of the density on a bond between two like atoms of a non-metal or metalloid to those atoms.", "Electrons between the atoms, as in an electride, count as an atom's unless the density has a maximum there.", "The values leave out spin–orbit coupling."], "caution": "The crystal's structure or ground state is in some doubt; see the notes after the results.", "values": {"mean_charges_e": {"Ba": 1.37, "Sn": 0.6, "N": -1.67}, "mean_basin_volumes_Å3": {"Ba": 26.6, "Sn": 27.5, "N": 19.2}}, "structure": {"cell": {"a": 5.766, "b": 12.38, "c": 13.362}, "sites": [["Ba", "8f", 0, 0.042, 0.1433], ["Ba", "8f", 0, 0.1452, 0.5492], ["Sn", "8f", 0, 0.245, 0.3155], ["N", "8f", 0, 0.0813, 0.3558], ["N", "8f", 0, 0.1603, 0.9435]], "relaxed_in": "r²SCAN", "starting_structure": "a calculated one from the Alexandria database"}, "ground_state": {"method": "r²SCAN", "program": "our DFT code", "energy_above_hull_meV_per_atom": 137, "magnetic_order": "none"}, "notes_on_the_results": {"notes": ["The remaining notes are on the crystal's structure and ground state.", "The ground state's bands, in r²SCAN, touch or overlap only slightly, and that functional can close a real gap."]}, "run_times": {"this_property": ["Our DFT code, r²SCAN single point with Bader charges (20 atoms, 192 k-points): 13 s on 16 vCPUs (AMD EPYC)."]}}